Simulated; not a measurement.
{"material": "ZrSeS on WSeTe", "family": "stacked monolayers of transition-metal dichalcogenides", "design": {"first": "WSeTe", "second": "ZrSeS"}, "method": "VASP, version 6.6.1. Each free sheet is relaxed in r²SCAN+rVV10 within its structure type, after a rough relaxation in PBEsol. Its band edges against the vacuum are HSE06's, plus the shift that spin–orbit coupling gives them in r²SCAN. A common cell of the two, strained by up to about 3% and relaxed in r²SCAN+rVV10, gives the binding energy, the spacing, and the dipole that joining makes, which is added to the free sheets' offsets.", "check_against_measurements": {"summary": "Five measured barriers for electrons, all between dichalcogenides of Mo, W or Pt, were missed by 0.07 eV on average, and the difference between two that share a sheet by 0.13 eV, against 0.29 for predicting no change. Three are differences of excitons' energies that neglect their binding, so are probably too small (Baranowski 2017, Catanzaro 2023, Zhao 2024), one is converted from a valence offset (Li 2021, with Goryca 2019's gaps), and the only one from tunnelling spectra was missed by 0.26 eV (Zhang 2025). No polar sheet, no sheet of Zr, Hf or Pd, and no gap or binding energy was checked.", "properties": {"barrier for electrons": {"bar": "missed, with only five measured junctions and four independent changes, where it asks for six of each (their error in a change was 0.13 eV, against 0.29 for predicting none)", "least_change_taken_as_resolved": "0.3 eV"}}, "failed": {"barrier for holes": "an error in a change of 1.12 eV, against a bar of 0.35 and 1.07 for predicting no change, mostly through three doubtful measurements among nine"}}, "no_result": "The electrons did not reach self-consistency.", "run_times": ["r²SCAN+rVV10 relaxation of a free sheet in VASP, on 9×9 k-points, 2 runs (3 atoms): 325 to 398 s each on 16 vCPUs (AMD EPYC, Intel Xeon).", "r²SCAN and HSE06 bands of a free sheet in VASP, on 18×18 k-points (3 atoms): 241 s on 16 vCPUs (Intel Xeon).", "r²SCAN bands of a free sheet with spin–orbit coupling in VASP, on 36×36 k-points (3 atoms): 333 s on 16 vCPUs (AMD EPYC).", "r²SCAN and HSE06 bands of a free sheet in VASP, on 12×12 k-points (3 atoms): 125 s on 16 vCPUs (Intel Xeon).", "r²SCAN bands of a free sheet with spin–orbit coupling in VASP, on 24×24 k-points (3 atoms): 272 s on 16 vCPUs (AMD EPYC).", "r²SCAN+rVV10 search for the stack's spacing in VASP, on 2×2 k-points (48 atoms): 2,573 s on 16 vCPUs (AMD EPYC).", "r²SCAN+rVV10 relaxation of the stack in VASP, on 2×2 k-points (48 atoms): 1,520 s on 16 vCPUs (AMD EPYC).", "a step, with no result: 4,881 s on 16 vCPUs (AMD EPYC).", "r²SCAN+rVV10 energy and dipole of the stack's upper sheet in VASP, on 2×2 k-points (21 atoms): 379 s on 16 vCPUs (AMD EPYC).", "r²SCAN+rVV10 energy and dipole of the stack's lower sheet in VASP, on 2×2 k-points (27 atoms): 471 s on 16 vCPUs (AMD EPYC)."]}